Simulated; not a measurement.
{"what": "The passage of one Ir atom through graphene with a single C vacancy whose 3 rim atoms are replaced by N.", "series": ["Metals through graphene with a single C vacancy whose 3 rim atoms are replaced by N (the metal changes)", "Ir through openings in graphene (the opening changes)"], "method": "Plane-wave PAW DFT in our DFT code, with a smooth cutoff about 570 eV, Gaussian smearing of 0.05 eV, a dipole correction and a search for lower electronic states at each minimum and top. Structures, and every value that names no other method, are from r²SCAN+rVV10 on a shifted 2×2 k-mesh, at its own lattice constant. The values of HSE06+rVV10, rev-vdW-DF2, RPBE are single points at those structures, and not their own minima or saddles. HSE06's rVV10 has our DFT code's own fitted damping. RPBE has no dispersion. Each value under energies includes the change that r²SCAN+rVV10 gave on a shifted 4×4 k-mesh. The periodic cell is neutral, with one guest, and the sheet free-standing, with no substrate, metal film or field. Energies are static, with no zero-point or thermal terms, and with collinear spin and no spin–orbit coupling.", "search": "The learned potential PET-MAD-S 1.6 proposed the structures: it dropped the atom on up to ten spots of each face (or of one, where they're alike) and put it at 16 random places in the sheet, all within 2.3 Å of the defect's middle, and relaxed 12 ways through, of which 1 had its minima relaxed in DFT. The minima and tops given here were then relaxed in r²SCAN+rVV10, with every atom free and the cell fixed, the tops by a climbing elastic band. The atom was also dropped into the widest channel in r²SCAN+rVV10 itself. The path is the lowest over all those hops, which may be joined through copies by symmetry. Hops that looked far lower than the highest weren't climbed. No path was tried on which the atom stays behind in place of one of the sheet's, so a lower route may exist.", "lab_check": "The barriers are unchecked, as we found no measured one for a metal's passage through a known opening. Against related measurements, mostly on supported sheets or bulk crystals, r²SCAN+rVV10 missed two of our marks. Taking a top under the free atom's energy plus 0.3 eV as passable, it gave 4 of 5 reported outcomes (3 of them inferred with DFT's help), but not the only one that was blocked, Au at bilayer silica. For K on graphene it gave a binding 46% (0.46 eV) stronger, and a height just over 7% lower, than those on graphite, against marks of 25% and 7%. It met our marks on 6 bond lengths in graphene's holes (1.2% off on average; 4 are EXAFS fits of N-doped carbon powders) and on adatoms' sites and magnetism (5 of 6 right, but not Co's site).", "known_errors": "The search can miss a lower path or minimum. A second one, with other random starts and twice the effort, moved 5 of 58 random cases' barriers by over 0.1 eV: one down by 0.4 eV (53%), and four up by 8 to 14%. Another learned potential led DFT to a barrier over 0.1 eV lower in 2 of 27 (by 4 to 5%), and to such a deeper minimum in 1 of 28 (by 7% of its binding). Cells about twice as large moved 10 barriers by 0.05 eV on average (1.5% of their mean, but 45% of the smallest), and their binding energies by up to 7%, though the cases that depend most on the k-mesh weren't among them. In 4 cases VASP, on the same structures, differed by up to 0.02 eV in the barrier (at most 8%) and up to 0.13 eV in the binding energy (29% of that one).", "definitions": "A minimum counts if the guest has pulled none of the sheet's atoms from its place and lies within 3.1 Å of the defect's axis, or else only where no other was found. A landing is the lowest such one that an atom dropped from that side relaxed into, which can lie within the sheet, or at which the proposed paths stopped at over 0.5 Å from the middle on that side, if the way from there has the same top. A barrier is the path's top over that landing, so it leaves out the energy to get away again afterwards. The binding energy is the free atom's and the empty sheet's, less that of the deepest minimum that counts, which needn't lie on the path. A height is over the sheet's middle plane, as that lies about the atom. The solid metal is fcc Ir.", "empty_sheet": {"cell": "N3C68", "unstrained_lattice_constant_A": 2.455, "faces_are_alike": true, "widest_straight_channel_radius_to_the_nuclei_A": 1.5, "buckling_A": 0.37, "cell_moment_muB": {"r²SCAN+rVV10": 1.0, "HSE06+rVV10": 1.0, "rev-vdW-DF2": 0.69, "RPBE": 0.87}, "work_function_of_the_upper_face_eV": 4.62, "about": "This is the lowest form that was found from starts near the plain cut. One whose atoms have hopped to other sites could be lower.", "largest_move_as_the_opening_relaxed_A": 0.21}, "free_atom_moment_muB": {"r²SCAN+rVV10": 3.0, "HSE06+rVV10": 3.0, "rev-vdW-DF2": 3.0, "RPBE": 3.0}, "outcome": "In r²SCAN+rVV10 the cell's moment is 2 μB at the upper landing and 0 at the top, so the barrier assumes that the spin changes freely on the way. In r²SCAN+rVV10 the opening holds the atom 2.9 eV more tightly than the perfect sheet does, so getting away costs more than passing.", "energies": {"barrier_from_above_eV": {"r²SCAN+rVV10": 2.23, "HSE06+rVV10": 2.23, "rev-vdW-DF2": 2.0, "RPBE": 2.24}, "binding_energy_eV": {"r²SCAN+rVV10": 4.12, "HSE06+rVV10": 3.99, "rev-vdW-DF2": 4.32, "RPBE": 3.21}, "top_over_the_free_atom_eV": {"r²SCAN+rVV10": -1.89, "HSE06+rVV10": -1.77, "rev-vdW-DF2": -2.32, "RPBE": -0.97}, "deepest_minimum_over_the_solid_metal_eV": {"r²SCAN+rVV10": 3.46}, "top_over_the_solid_metal_eV": {"r²SCAN+rVV10": 5.69}, "deepest_minimum_over_an_adatom_on_the_perfect_sheet_eV": {"r²SCAN+rVV10": -2.93, "HSE06+rVV10": -2.82, "rev-vdW-DF2": -2.82, "RPBE": -2.56}, "top_over_an_adatom_on_the_perfect_sheet_eV": {"r²SCAN+rVV10": -0.7, "HSE06+rVV10": -0.59, "rev-vdW-DF2": -0.81, "RPBE": -0.32}}, "agreement": {"barrier_from_above": "The 4 functionals span 0.24 eV (11% of r²SCAN+rVV10's value), and agree on the sign.", "binding_energy": "The 4 functionals span 1.11 eV (27% of r²SCAN+rVV10's value), and agree on the sign.", "top_over_the_free_atom": "The 4 functionals span 1.35 eV (71% of r²SCAN+rVV10's value), and agree on the sign."}, "rates": {"about": "log₁₀ of the passages a second of an atom at the upper landing, by Arrhenius's law with an assumed, and not calculated, attempt frequency of 10¹³ per second. It leaves out getting away on the far side, and the atom's leaving by easier ways.", "at_100_C": {"r²SCAN+rVV10": -17.1, "HSE06+rVV10": -17.1, "rev-vdW-DF2": -14.0, "RPBE": -17.3, "spread_in_decades": 3.2}, "at_400_C": {"r²SCAN+rVV10": -3.7, "HSE06+rVV10": -3.7, "rev-vdW-DF2": -2.0, "RPBE": -3.8, "spread_in_decades": 1.8}}, "landing_from_above": {"height_A": 1.47, "nearest_neighbours_A": {"N": [1.94, 2.07, 2.09]}, "guest_hirshfeld_moment_muB": 1.3, "guest_bader_charge_e": 0.53, "largest_move_of_a_sheet_atom_A": 0.46, "cell_moment_muB": {"r²SCAN+rVV10": 2.0, "HSE06+rVV10": 2.0, "rev-vdW-DF2": 1.98, "RPBE": 1.98}, "about_the_moments": "On the finer k-mesh r²SCAN+rVV10 gives the cell 1.78 μB, so these moments, and the splitting of any levels, come partly from the coarser one.", "work_function_of_the_upper_face_eV": 4.03}, "top_of_the_path": {"height_A": -0.01, "nearest_neighbours_A": {"N": [1.82, 1.83, 1.85], "C": [2.32, 2.32]}, "guest_hirshfeld_moment_muB": 0.0, "guest_bader_charge_e": 0.77, "largest_move_of_a_sheet_atom_A": 0.88, "cell_moment_muB": {"r²SCAN+rVV10": 0.0, "HSE06+rVV10": 0.0, "rev-vdW-DF2": 0.0, "RPBE": 0.0}, "work_function_of_the_upper_face_eV": 4.28, "energy_of_bending_the_sheet_alone_eV": 3.02}, "path": {"about": "From above to below, in r²SCAN+rVV10, without the finer mesh. Energies count from the landing from above, and the images' include the smearing's entropy.", "steps": [{"minimum_eV": 0.0, "height_A": 1.47, "nearest_neighbours_A": {"N": [1.94, 2.07, 2.09]}}, {"hop": "climbed", "top_eV": 2.22, "images_height_A": [1.47, 1.14, 0.98, -0.01, -0.96, -1.16, -1.47], "images_eV": [0.0, 0.21, 0.47, 2.22, 0.51, 0.17, 0.0], "images_cell_moment_muB": [2.0, 0.0, 0.0, 0.0, 0.0, 0.0, 2.0]}, {"minimum_eV": 0.0, "height_A": -1.47, "nearest_neighbours_A": {"N": [1.94, 2.07, 2.09]}}], "crosses_this_far_from_the_axis_A": 0.3}, "structures": {"about": "Cartesian positions in Å, from r²SCAN+rVV10, of the guest and of 24 of the sheet's atoms about its way.", "cell": [[14.728, 0.0, 0.0], [-7.364, 12.755, 0.0], [0.0, 0.0, 14.0]], "empty": ["N 1.30 -0.75 -0.04", "C -1.17 2.14 -0.05", "N -0.01 1.50 -0.17", "C -1.22 3.56 -0.01", "C 1.27 -2.08 0.02", "C 2.47 -2.84 0.02", "C 2.44 -0.06 -0.05", "C 3.70 -0.72 -0.03", "C 1.16 2.13 -0.10", "C 2.41 1.39 -0.09", "C 0.00 4.27 -0.02", "C 1.22 3.56 -0.03", "C 3.70 -2.13 0.00", "C 3.64 2.10 -0.06", "C -3.69 -0.72 0.01", "C -3.69 -2.13 0.02", "C -2.47 -2.83 0.03", "C -2.44 -0.05 0.07", "N -1.30 -0.74 0.20", "C -3.65 2.10 0.01", "C -2.41 1.39 0.01", "C 0.00 -4.20 0.05", "C -1.26 -2.08 0.10", "C 0.00 -2.78 0.07"], "landing_from_above": ["Ir -0.03 -0.03 1.68", "N 1.32 -0.77 0.29", "C -1.20 2.16 0.15", "N -0.01 1.53 0.28", "C -1.23 3.56 0.00", "C 1.27 -2.12 0.15", "C 2.47 -2.84 0.01", "C 2.46 -0.04 0.13", "C 3.69 -0.72 0.01", "C 1.19 2.15 0.13", "C 2.42 1.40 0.12", "C 0.00 4.27 -0.04", "C 1.23 3.56 0.00", "C 3.70 -2.13 -0.02", "C 3.65 2.11 0.03", "C -3.69 -0.72 0.05", "C -3.69 -2.13 0.01", "C -2.47 -2.84 0.04", "C -2.47 -0.03 0.23", "N -1.35 -0.78 0.45", "C -3.66 2.11 0.06", "C -2.42 1.40 0.18", "C 0.00 -4.22 0.06", "C -1.26 -2.12 0.22", "C 0.00 -2.80 0.18"], "top_of_the_path": ["Ir 0.01 -0.30 -0.03", "N 1.54 -0.82 -0.88", "C -1.20 2.15 0.25", "N 0.00 1.55 -0.01", "C -1.23 3.56 0.16", "C 1.34 -2.14 -0.46", "C 2.52 -2.87 -0.33", "C 2.60 -0.03 -0.68", "C 3.79 -0.73 -0.48", "C 1.21 2.15 -0.27", "C 2.45 1.40 -0.49", "C 0.00 4.25 0.00", "C 1.23 3.56 -0.17", "C 3.75 -2.15 -0.38", "C 3.68 2.12 -0.37", "C -3.79 -0.73 0.49", "C -3.75 -2.15 0.39", "C -2.52 -2.87 0.32", "C -2.60 -0.03 0.67", "N -1.53 -0.82 0.82", "C -3.68 2.12 0.37", "C -2.45 1.40 0.48", "C 0.00 -4.18 -0.01", "C -1.34 -2.14 0.42", "C 0.00 -2.73 -0.02"]}, "run_times": ["relaxation with r²SCAN+rVV10 in our DFT code (2 atoms): 4 s on 8 vCPUs (AMD EPYC).", "starting structures, relaxed by the learned potential PET-MAD-S 1.6 (71 atoms): 63 s on 4 vCPUs (AMD EPYC).", "r²SCAN+rVV10 relaxations in our DFT code, with searches for lower electronic states, 8 runs (71 to 72 atoms): 146 to 431 s each on 16 vCPUs (AMD EPYC).", "a search for resting places and paths, by the learned potential PET-MAD-S 1.6 (72 atoms): 604 s on 8 vCPUs (Intel Xeon).", "r²SCAN+rVV10 climbing elastic band in our DFT code, with a search for lower electronic states at its top (72 atoms): 1,297 s on 16 vCPUs (AMD EPYC).", "single points in our DFT code, with searches for lower electronic states, by r²SCAN+rVV10, rev-vdW-DF2, RPBE, 4 runs (1 to 72 atoms): 139 to 567 s each on 16 vCPUs (AMD EPYC).", "HSE06+rVV10 single point in our DFT code, started from r²SCAN+rVV10's, with searches for lower electronic states, 4 runs (1 to 72 atoms): 32 to 49 s each on one H200.", "single points in our DFT code, with searches for lower electronic states, by r²SCAN+rVV10 (71 atoms): 180 s on 16 vCPUs (AMD EPYC).", "r²SCAN+rVV10 relaxation of the solid metal in our DFT code (1 atoms): 9 s on 8 vCPUs (AMD EPYC)."]}